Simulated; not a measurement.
{"formula": "Ba3PbTe4", "space_group": "Pmmm", "property": "orbital make-up of the electronic states", "method": {"name": "r²SCAN+rVV10, with Löwdin's projections of the states", "program": "our DFT code", "known_error": "In our tests on 61 crystals, our DFT code and VASP agreed within 0.05 eV on a centre and 1 point on a share nine times in ten, but another choice of orbitals often changes a share by 10 to 60% of itself, and typically moves a centre by 0.1 eV, or by 0.3 for an early metal's d and 0.7 for a metal's p."}, "notes": ["Our DFT code projects the states on free atoms' orbitals, made orthogonal by Löwdin's method, and our own script averages over energy, so counts and shares are approximate.", "A shell's centre is the mean energy of the middle 80% of its filled states, over all its element's atoms, and its marks are the means around their 10% and 90% points. Its count includes its share of the bonds, so a formally empty shell has one too.", "Energies are from the valence-band top, and states are counted down to −17 eV. A shell may have gaps between its marks, so its centre is a mean and needn't be a level. Weight in a distant band can pull a mark far out, and the centre too.", "The shares of the highest filled and the lowest empty state are means over any states that are degenerate with them. Those within 0.3 eV can differ, since a flatter band nearby can outweigh that state.", "The rest of the states lies in shells that aren't named, such as most elements' outer s, or in no orbital, as between the atoms. Most metals' empty p shells aren't projected on, so their neighbours' counts and shares take in part of that weight.", "The empty d shell of Ba is projected on for the shares, and not for the counts.", "The d shell of Ba is wide enough to take in part of the neighbours' states, so its weight in the filled states can be too high.", "These states are calculated without spin–orbit coupling, which would split Ba 5p, Pb 6p and Te 5p.", "The remaining notes are on the crystal's structure and ground state.", "Without spin–orbit coupling, the gap in r²SCAN+rVV10 of a compound of Pb, Bi or Po can be far wider than the real one, as it is in PbTe and Bi₂Te₃.", "With spin–orbit coupling a gap in r²SCAN+rVV10 is usually too narrow, so it needn't be nearer the real one than the gap without."], "structure": {"cell": {"a": 4.871, "b": 6.901, "c": 9.76}, "sites": [["Ba", "1a", 0, 0, 0], ["Ba", "2t", 0.5, 0.5, 0.2542], ["Pb", "1c", 0, 0, 0.5], ["Te", "1e", 0, 0.5, 0], ["Te", "1g", 0, 0.5, 0.5], ["Te", "2s", 0.5, 0, 0.2633]], "relaxed_in": "r²SCAN+rVV10", "starting_structure": "a calculated one, made by putting other elements into a structure from the Materials Project or the Crystallography Open Database and relaxing it with the learned potential PET-OMat"}, "values": {"filled_shells": {"Ba 5p": {"electrons_per_atom": 6.0, "centre_eV": -12.47, "lower_mark_eV": -12.8, "upper_mark_eV": -11.9}, "Pb 6s": {"electrons_per_atom": 2.0, "centre_eV": -7.2, "lower_mark_eV": -9.1, "upper_mark_eV": -3.2}, "Pb 6p": {"electrons_per_atom": 1.7, "centre_eV": null, "lower_mark_eV": null, "upper_mark_eV": -1.1}, "Te 5s": {"electrons_per_atom": 1.8, "centre_eV": -9.44, "lower_mark_eV": -10.5, "upper_mark_eV": -8.8}, "Te 5p": {"electrons_per_atom": 5.2, "centre_eV": -0.98, "lower_mark_eV": -2.0, "upper_mark_eV": -0.3}}, "shares_within_0.3_eV_of_the_valence_band_top_percent": {"Te 5p": 84, "Ba 5d": 8, "Pb 6s": 5, "the rest": 2}, "shares_within_0.3_eV_of_the_conduction_band_bottom_percent": {"Pb 6p": 84, "Te 5s": 6, "Te 5p": 5, "Ba 5d": 2, "the rest": 3}, "shares_of_the_highest_filled_state_percent": {"Te 5p": 97, "the rest": 3}, "shares_of_the_lowest_empty_state_percent": {"Pb 6p": 90, "Te 5s": 6, "the rest": 3}}, "ground_state": {"method": "r²SCAN+rVV10", "program": "our DFT code", "energy_above_hull_meV_per_atom": 29, "magnetic_order": "none"}, "notes_on_the_results": {"notes": ["Part of Pb 6p lies far down, among the s bands, which pull its lower mark down to −7.9 eV, and can pull its centre too, which comes out at −2.25 eV, so neither is given as a value.", "The highest energy at which Ba 5p holds most of the states is −12.25 eV, and the next band begins 1.95 eV above that."]}, "run_times": {"this_property": ["Our DFT code, r²SCAN+rVV10 single point with density of states, 2 runs (8 atoms, 60 k-points, 576-point k-mesh for the density of states): 28 to 34 s each on 16 vCPUs (Intel Xeon).", "Of these, the runs added for the analysis of the shells (methods run: r²SCAN+rVV10) used 7.5 vCPU-minutes.", "Of these, the runs added for the analysis of the band edges (methods run: r²SCAN+rVV10) used 9.1 vCPU-minutes.", "A calculation may also rest on runs that weren't added for it."]}}